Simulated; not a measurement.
{"title": "Diffusion of Si through TiN, by N vacancies", "series": ["Guests in TiN, on the N site", "Si in conducting nitrides, on a non-metal's site"], "method": "Plane-wave PAW DFT in our DFT code, in a neutral periodic cell of the ideal crystal, of fixed size, at 0 K, with no zero-point energy or spin–orbit coupling. The learned potential PET-OMat-S 1.0 proposed starting structures, and gives none of the values. r²SCAN relaxed them with quicker settings: a 2×2×2 k-mesh, a smearing of 0.2 eV, coarser grids, larger cores for a host's late metals, and plane waves that fade out around 390 eV. r²SCAN's energies are single points at those structures, on a 6×6×6 mesh (interpolated from a coarser one) with that cutoff at 510 eV and a search for lower electronic and magnetic states, and are extrapolated from a smearing of 0.1 eV to none. PBEsol, RPBE and optB86b-vdW gave single points on the coarse mesh, with spin only where r²SCAN has moments and with those structures stretched to each one's own lattice, and take r²SCAN's correction for the mesh. HSE06 did likewise at r²SCAN's lattice, for r²SCAN's lowest form and highest saddle alone, though a hybrid on so coarse a mesh is unreliable in a conductor.", "search": "The potential found 3 forms and tried 32 paths between them. r²SCAN then made 4 relaxations, screened the saddles that could matter by single points, and made 2 climbing-image elastic bands, from bent starts. No saddle's vibrations were calculated. The search allows one vacancy, within 5.4 Å of the guest, and at most one host atom on a wrong site, so it leaves out clusters of vacancies. This is diffusion through the perfect lattice, while in a real film grain boundaries are often much faster.", "definitions": "The migration barrier is the highest saddle of the lowest path found on which the guest can travel without end, over the defect's lowest form. The pair has to travel as a whole, so the vacancy must also get round the guest, or leave it and come back. A binding energy is positive where the two attract. The activation energies are the highest saddle over the lone guest on its site, with and without the cost of making the vacancy, and hold at low temperature while few guests are paired. But where a vacancy costs less than the binding energy, most guests on these sites are paired in equilibrium, so the one with equilibrium vacancies counts from the pair, and equals the migration barrier. Clusters aren't allowed for. A guest that prefers another sort of site has to pay that difference too. A removed host atom goes to a reservoir at either of two limits. Each is where the host meets that pure element (hexagonal close-packed Ti; N₂ gas) or, if that comes first, where the other element's vacancies cost nothing. Each method has its own limits, which are named as in r²SCAN. These are outer bounds, which ignore antisites, the host's other compounds and any that the guest would form. A relaxation volume is by how much the defect would swell a free crystal, and directions are on the conventional cell's three axes.", "known_errors": "Against measurements, the main method's activation energies with equilibrium vacancies, taken at a pure element's chemical potential or midway between the two and not at these records' narrower limits, were 51% off on average (2.25 eV, and at worst 101% too high, for Mo in MoSi₂) for 10 cases in TiC, ZrC, NbC, NiAl, MoSi₂, TiSi₂, CoSi₂ and TiN, and 9 were too high. That misses our mark for the values. The other functionals erred alike. The cell's size and the search's limits explain a part. The rest, which wasn't tested, is probably that real samples are off stoichiometry, and diffuse by clusters of defects or along boundaries. So diffusion in a real film may be many decades faster. The barrier wasn't checked apart from the other terms. In tests, a final mesh 1.6 times as dense moved 9 barriers by 0.01 eV on average (0.4% of their size, and 0.03 eV at most), and 21 vacancies' formation energies by 0.03 eV on average (1.4% of their size, and 0.13 eV at most). Cells of twice the size moved 14 barriers by 0.09 eV on average (3.0% of their size, and 0.39 eV at most), and 12 vacancies' formation energies by 0.07 eV on average (2.3% of their size, and 0.29 eV at most). VASP in our DFT code's place moved 7 barriers by 0.01 eV on average (0.3% of their size, and 0.02 eV at most), and 4 vacancies' formation energies by 0.01 eV on average (0.3% of their size, and 0.02 eV at most). The search can miss a lower path or form. Of 53 routes that a test searched again, twice as hard and with other potentials, 4 ended with a saddle or a resting form over 0.1 eV lower, and 2 with one that much higher, by up to 23% of the barrier. Binding energies are less sure in proportion. The denser mesh moved 7 of them by 0.03 eV on average (9% of their size, and 0.06 eV at most), and the larger cells moved 10 by 0.04 eV (10%, and 0.14 eV at most).", "host": {"name": "TiN", "structure": "rock salt", "space_group": "Fm-3m (225)", "r²SCAN lattice constants, Å": [4.232, 4.232, 4.232], "r²SCAN bulk modulus, GPa": 296, "supercell": "128 sites, at least 11.97 Å from their images", "formation energy, eV per atom": {"r²SCAN": -1.95, "PBEsol": -1.93, "RPBE": -1.52, "optB86b-vdW": -1.94}, "r²SCAN mean Bader charges, e": {"Ti": 1.83, "N": -1.83}, "r²SCAN chemical potentials, in eV from the pure elements'": {"Ti-rich (where N vacancies cost nothing)": {"Ti": -0.89, "N": -3.01}, "N-rich (where Ti vacancies cost nothing)": {"Ti": -3.11, "N": -0.8}}}, "values": {"migration barrier, eV": {"r²SCAN": 2.91, "PBEsol": 2.64, "RPBE": 2.49, "optB86b-vdW": 2.72, "HSE06": 2.73}, "vacancy's formation energy, eV": {"against pure N": {"r²SCAN": 3.01, "PBEsol": 2.77, "RPBE": 2.05, "optB86b-vdW": 2.93}, "Ti-rich (where N vacancies cost nothing)": {"r²SCAN": 0.0, "PBEsol": 0.0, "RPBE": 0.0, "optB86b-vdW": 0.0}, "N-rich (where Ti vacancies cost nothing)": {"r²SCAN": 2.22, "PBEsol": 2.54, "RPBE": 1.76, "optB86b-vdW": 2.52}}, "activation energy with equilibrium vacancies, eV": {"Ti-rich (where N vacancies cost nothing)": {"r²SCAN": 2.91, "PBEsol": 2.64, "RPBE": 2.49, "optB86b-vdW": 2.72}, "N-rich (where Ti vacancies cost nothing)": {"r²SCAN": 4.93, "PBEsol": 5.03, "RPBE": 4.09, "optB86b-vdW": 5.09}}, "binding energy of the lowest pair, eV": {"r²SCAN": 0.2, "PBEsol": 0.15, "RPBE": 0.16, "optB86b-vdW": 0.15}, "activation energy at a fixed concentration of vacancies, eV": {"r²SCAN": 2.71, "PBEsol": 2.49, "RPBE": 2.33, "optB86b-vdW": 2.58}, "r²SCAN binding energy of a pair 5.18 Å apart, partly with the quicker settings, eV": -0.01, "the path's highest hop that moves the guest": {"in which": "the guest moves 2.79 Å", "its top over the lowest pair, eV": {"r²SCAN": 2.73, "PBEsol": 2.6, "RPBE": 2.49, "optB86b-vdW": 2.59}}, "directions": "That barrier is for travel in all three dimensions.", "agreement": "r²SCAN, PBEsol, RPBE and optB86b-vdW put the migration barrier from 2.49 to 2.91 eV, a spread of 14% of r²SCAN's value."}, "rates": {"about": "Each is log₁₀ of a rate in s⁻¹, as ν exp(−E/kT) with that functional's energy. ν is 10 THz, the frequency in a sine-shaped well of the limiting hop's r²SCAN height, length and mass. That leaves out the entropy and the number of equivalent hops, which can add two or more decades, and an error of 0.1 eV is 0.75 decades at 400 °C.", "one pair's passages over the highest saddle": {"100 °C": {"r²SCAN": -26.3, "PBEsol": -22.7, "RPBE": -20.6, "optB86b-vdW": -23.7}, "400 °C": {"r²SCAN": -8.8, "PBEsol": -6.8, "RPBE": -5.6, "optB86b-vdW": -7.4}, "800 °C": {"r²SCAN": -0.6, "PBEsol": 0.6, "RPBE": 1.3, "optB86b-vdW": 0.2}}}, "the lowest form, in r²SCAN": {"form": "The guest is on a site of N, 0.1 Å from its centre. Empty site: N (2.9 Å from the guest).", "guest's nearest atoms' distances, Å": {"Ti": [2.26, 2.26, 2.28, 2.28, 2.3, 2.3]}, "guest's Bader charge, e": -1.31, "guest's Bader volume, Å³": 16.7, "guest's moment, μB": 0.0, "relaxation volume, Å³": 12.5, "atoms around the guest (x y z from it, Å)": "Ti 0.00 2.25 -0.21; Ti 0.00 -0.21 2.25; Ti -2.28 -0.07 -0.07; Ti 2.28 -0.07 -0.07; Ti 0.00 -0.08 -2.30; Ti 0.01 -2.30 -0.08; N -2.14 -0.07 2.08; N -2.14 2.08 -0.07; N 2.14 2.08 -0.08; N 2.14 -0.08 2.08; N 0.00 2.08 -2.23; N 0.00 -2.23 2.08; N 2.14 -2.21 -0.07; N 2.14 -0.07 -2.21; N -2.14 -0.07 -2.21; N -2.14 -2.21 -0.07; N 0.00 -2.21 -2.20"}, "the highest saddle, in r²SCAN": {"on a hop in which": "an atom of N moves 3.03 Å", "that atom's nearest atoms' distances, Å": {"Si": [1.76], "Ti": [1.92, 1.94, 2.05]}, "guest's nearest atoms' distances, Å": {"N": [1.76]}, "guest's Bader charge, e": -0.36, "guest's Bader volume, Å³": 13.5, "guest's moment, μB": 0.0, "relaxation volume, Å³": 16.9, "atoms around the guest (x y z from it, Å)": "N -1.07 1.24 0.62; Ti 0.03 -0.22 2.28; Ti 0.12 -0.17 -2.29; Ti 0.34 2.26 -0.19; Ti -2.28 -0.30 0.04; Ti 2.31 -0.15 0.01; Ti 0.08 -2.33 0.01; N -2.05 -0.13 -2.12; N 0.11 2.02 -2.17; N 2.30 2.02 -0.03; N 2.21 -0.14 2.14; N -2.14 -0.26 2.22; N 2.23 -0.14 -2.15; N -2.08 -2.32 0.00; N 0.08 -2.28 -2.14; N 0.07 -2.28 2.15; N 2.21 -2.27 0.00"}, "path": {"about": "Energies here are r²SCAN's with the quicker settings, over form A, which is the lowest with the final ones. These hops can be repeated without end, and each round advances the guest by 1.5 Å along [1 0 1] on average.", "forms": {"A": {"energy, eV": 0.0, "form": "The guest is on a site of N, 0.1 Å from its centre. Empty site: N (2.9 Å from the guest)."}}, "hops": [{"from": "A", "to": "A", "in which": "the guest moves 2.79 Å", "top, eV": 2.78}, {"from": "A", "to": "A", "in which": "an atom of N moves 3.03 Å", "top, eV": 2.94}]}, "run_times": ["r²SCAN relaxation of the perfect supercell, in our DFT code (128 atoms): 56 s on 16 vCPUs (AMD EPYC).", "r²SCAN single points at the full cutoff, on the fine mesh with a search for lower electronic states, and on the coarse mesh, in our DFT code, 7 runs (127 to 128 atoms): 344 to 643 s each on 32 vCPUs (AMD EPYC, Intel Xeon).", "single points in PBEsol, RPBE, optB86b-vdW, in our DFT code, 4 runs (127 to 128 atoms): 116 to 774 s each on 8 vCPUs (AMD EPYC, Intel Xeon).", "relaxations of a reference crystal or molecule in each functional, in our DFT code, 8 runs (2 to 8 atoms): 6 to 16 s each on 8 vCPUs (AMD EPYC).", "a search for forms and paths with the learned potential PET-OMat-S 1.0, which only proposes structures (127 atoms): 537 s on 8 vCPUs (AMD EPYC).", "a stretch of the search for the lowest path, which is many r²SCAN relaxations and elastic bands, in our DFT code (127 atoms): 1,033 s on 16 vCPUs (AMD EPYC).", "single points in HSE06, in our DFT code (127 atoms): 46 s on one H200.", "a search for single sites' forms with the learned potential PET-OMat-S 1.0, which only proposes structures, 2 runs (127 to 128 atoms): 68 to 340 s each on 4 vCPUs (AMD EPYC).", "r²SCAN relaxations of one site, in our DFT code, 2 runs (127 to 128 atoms): 56 to 107 s each on 8 vCPUs (AMD EPYC)."]}